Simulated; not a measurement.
{"step": "CHOH* → HCO* + H*", "face": "IrSi(011)", "about": "Part of a network of reactions for the thermal atomic layer deposition of IrSi on itself. The slab was cut from the crystal at rev-vdW-DF2's lattice (a = 5.556, b = 3.295, c = 6.265 Å), and is 7.4 Å thick, with its lowest 50% of atoms held and Si outermost. In rev-vdW-DF2 it had the lowest surface energy, by only 1 to 3%, of 38 endings of 9 low-index faces that aren't polar, each in its smallest cell, at chemical potentials midway between those of the film's equilibria with its two neighbouring solids. In rev-vdW-DF2's tests of this slab with Cl, CO and an adatom, a finer k-mesh than the energies' moved an energy of adsorption by up to 0.03 eV (1.6%), and more held layers by 0.07 eV (4.1%), where the percentages are of those energies' mean size.", "method": "Plane-wave PAW DFT in our DFT code. rev-vdW-DF2 made the structures and vibrations, from starts that learned potentials proposed, and r²SCAN+rVV10, optB88-vdW and RPBE are single points on those structures. optB88-vdW is close kin to rev-vdW-DF2, so their agreement shows little, and RPBE has no dispersion, so it binds large fragments too weakly. A star marks what is adsorbed. Each fragment is alone in its cell on a clean face, where a film that grows is crowded and rough. Energies are electronic, with no zero-point energy unless they say so. The slab is Ir48Si48, with its lowest 48 atoms held, in a cell of 1.57 nm² by 22.5 Å, with a dipole correction. Its k-mesh is 2×2 shifted for structures and 2×2 shifted for energies, which are extrapolated from a Gaussian smearing of 0.2 eV. Each energy had a search for lower electronic states. rev-vdW-DF2's also tested for a magnet, and the other methods have spin only where it found one. Wavenumbers are with the slab held still, so by the reduced mass the stretch of a bond to one of its atoms is too low, by up to about half where that atom is much the lighter. Reactants and products are each at their lowest found, and apart, from runs that aren't among those timed here. Atoms count as bonded within 1.22 times the sum of their covalent radii plus 0.1 Å, and hollows of different stacking aren't told apart.", "search": "The learned potential PET-MAD began 18 scans and 40 guesses with the bonds half made, and refined the lowest, which it also tried at 24 other places. Another learned potential climbed from 32 copies of the lowest tops. DFT tried 3 of the lowest paths, and a lower one may exist. Moves between sites and conformers are taken to be faster than the step. One calculator jumped between all these structures, which is the likely cause of any warning on its trajectory's energy.", "known_errors": ["Against 15 barriers of small molecules on Ru, Rh, Ir and NiAl, derived from measurements (three are those of functionals that match molecular beams, one of them RPBE), the mean absolute error was 0.41 eV (46% of the mean size) in rev-vdW-DF2, 0.50 (55%) in r²SCAN+rVV10, 0.35 (39%) in optB88-vdW and 0.16 (18%) in RPBE. On average rev-vdW-DF2 put the 7 from the gas 0.56 eV (77%) too low, the 5 splittings on the surface 0.29 eV (31%) too low and the 3 recombinations 0.28 eV (22%) too high. In rev-vdW-DF2, 29 differences between them of over 0.2 eV (0.87 on average) were 58% off, and 86% had the right sign. So rev-vdW-DF2 missed our pass mark (0.2 eV and 25%, with differences under 50% off and 85% right in sign). RPBE met it. Trends between faces are barely tested. No measured case had a halogen, a precursor or a large ligand, or was on Mo or a silicide.", "A random 162 steps were searched again on PET-MAD alone, about three times as hard and from another seed. In rev-vdW-DF2 its top was over 0.1 eV lower (about 14% of a typical barrier) in 24, and that much higher in 11. Only 10 of the lower ones were converged saddles that lead to the products, and those were at most 0.5 eV lower.", "As a test of the program alone, VASP made r²SCAN+rVV10 single points on the same structures for 1099 steps of smaller fragments without spin. Its barriers differed from our DFT code's by a mean 0.004 eV (0.6% of their mean size), and by at most 0.03."], "outcome": "The top is a saddle that was converged on DFT's forces, with a negative curvature along its mode. DFT relaxations from its two sides gave the structures before and after it. Those could stop at 0.05 eV/Å, so either may be a shelf and no true minimum.", "top_above_the_reactants_eV": {"rev-vdW-DF2": 0.61, "r²SCAN+rVV10": 0.44, "optB88-vdW": 0.76, "RPBE": 0.72, "range": "0.32 eV, 51% of their mean size (0.32 eV without RPBE)"}, "reaction_energy_eV": {"rev-vdW-DF2": -0.71, "r²SCAN+rVV10": -0.94, "optB88-vdW": -0.66, "RPBE": -0.66, "range": "0.28 eV, 38% of their mean size (0.28 eV without RPBE)", "signs": "agree"}, "rates": {"about": "By transition-state theory, at kT/h over the highest in free energy of the top and the two sides, with no tunnelling, diffusion or count of equivalent paths. Where two fragments meet, a constant is per site, and is to be multiplied by both coverages. The adsorbate's atoms vibrate harmonically on a rigid slab, with imaginary modes and those under 50 cm⁻¹ raised to that, which understates the entropy of what is loosely bound.", "°C": [200, 300, 400], "forward": {"rev-vdW-DF2_zero_point_change_to_the_top_eV": -0.16, "rev-vdW-DF2_prefactor_over_the_top_at_300_°C_per_s": "1.7e+12", "log10_rate_constant_per_s": {"rev-vdW-DF2": [7.4, 8.3, 8.9], "r²SCAN+rVV10": [9.1, 9.7, 10.1], "optB88-vdW": [5.8, 6.9, 7.7], "RPBE": [6.2, 7.3, 8.0], "range": [3.3, 2.8, 2.4], "range_without_RPBE": [3.3, 2.8, 2.4]}}, "backward": {"rev-vdW-DF2_zero_point_change_to_the_top_eV": -0.05, "rev-vdW-DF2_prefactor_over_the_top_at_300_°C_per_s": "3.7e+12", "log10_rate_constant_per_s": {"rev-vdW-DF2": [-1.0, 1.4, 3.1], "r²SCAN+rVV10": [-1.7, 0.8, 2.6], "optB88-vdW": [-2.1, 0.4, 2.3], "RPBE": [-1.7, 0.8, 2.6], "range": [1.1, 1.0, 0.8], "range_without_RPBE": [1.1, 1.0, 0.8]}}}, "in_rev-vdW-DF2": {"apart": {"CHOH*": "C to 2 Ir", "HCO*": "C to 1 Ir and 1 Si; O to 1 Si", "H*": "H to 1 Ir"}, "along_the_path": {"before": {"eV_against_the_top_on_the_structures_mesh": -0.35, "parting_O3–H4_Å": 0.98, "bonded": "C to 1 Ir and 1 Si; O to 1 Si"}, "top": {"eV_against_the_top_on_the_structures_mesh": 0.0, "parting_O3–H4_Å": 1.23, "bonded": "C to 1 Ir and 1 Si; O to 1 Si; H to 1 Ir"}, "after": {"eV_against_the_top_on_the_structures_mesh": -1.05, "parting_O3–H4_Å": 2.48, "bonded": "C to 1 Ir and 1 Si; O to 1 Si; H to 1 Ir"}}, "at_the_top": {"bonds_to_the_slab_Å": {"C1–Si(s)": [1.89], "C1–Ir(s)": [2.14], "O3–Si(s)": [1.89], "H4–Ir(s)": [1.97]}, "own_bonds_Å": {"C1–H2": 1.09, "C1–O3": 1.49, "O3–H4": 1.23}, "bader_charge_e": -1.11, "bader_charges_e": {"C1": -0.41, "H2": 0.08, "O3": -1.12, "H4": 0.33}, "work_function_eV": {"clean": 4.95, "with_it": 4.93}, "d_band_centre_of_the_bonded_atoms_when_clean_eV": -2.11, "largest_move_of_a_slab_atom_Å": 0.29, "wavenumbers_cm-1": "1233i 226 309 412 538 624 779 824 1135 1230 1291 3071", "structure_Å": "C1 0.00 0.00 1.16; H2 -0.67 0.40 1.92; O3 0.47 -1.35 1.58; H4 1.50 -1.36 0.90; Ir(s) -0.82 -0.27 -0.80; Si(s) 1.27 0.91 0.09; Si(s) -0.04 -2.36 0.06; Ir(s) 1.89 -1.22 -1.02"}}, "run_times": ["a search for a fragment's poses with the learned potential PET-MAD (100 atoms): 104 s on 16 vCPUs (AMD EPYC).", "a search for a step's saddles with the learned potential PET-MAD (100 atoms): 505 s on 16 vCPUs (AMD EPYC).", "rev-vdW-DF2 search for a saddle and its ends in our DFT code, with the learned potential PET-MAD choosing the steps (100 atoms): 2,469 s on 16 vCPUs (Intel Xeon).", "rev-vdW-DF2 relaxation of a slab in our DFT code (96 atoms): 55 s on 16 vCPUs (AMD EPYC).", "rev-vdW-DF2 single point on a slab in our DFT code, with a search for lower electronic states, 3 runs (96 to 100 atoms): 24 to 596 s each on 16 vCPUs (AMD EPYC, Intel Xeon).", "r²SCAN+rVV10 single point on a slab in our DFT code, with a search for lower electronic states, 2 runs (96 to 100 atoms): 126 to 350 s each on 16 vCPUs (AMD EPYC, Intel Xeon).", "optB88-vdW single point on a slab in our DFT code, with a search for lower electronic states, 2 runs (96 to 100 atoms): 24 to 56 s each on 16 vCPUs (AMD EPYC, Intel Xeon).", "RPBE single point on a slab in our DFT code, with a search for lower electronic states, 2 runs (96 to 100 atoms): 22 to 43 s each on 16 vCPUs (AMD EPYC, Intel Xeon).", "searches for saddles and their ends with a learned potential, and not DFT (100 atoms): 24 s on one shared H100.", "rev-vdW-DF2 force constants of an adsorbate by finite differences in our DFT code (100 atoms): 1,220 s on 16 vCPUs (Intel Xeon)."]}